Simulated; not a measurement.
{"series": "The ions of TiBrₙ, in the gas", "what_changes": "the number of Br ligands, n", "about": "These values are gathered from the members' own records, and the series may have further members that aren't given here. A pair of members is compared in the methods that have both. The methods disagree on it if two put it in opposite orders, each by more than any stated margin, and it's otherwise too close to tell if one is within that margin. Signs are counted likewise. A percentage is null where the mean size is within the margin. Agreement between methods doesn't show that they're right.", "quantities": [{"quantity": "the vertical ionisation energy, in eV", "methods_and_checks": ["Single points in PySCF, in a triple-zeta basis with diffuse functions (quadruple zeta for CCSD(T)), on ωB97X-D3(BJ) structures, with a shared spin–orbit shift and, unless the value is vertical, zero-point energy. A member may never have been made. The check that follows covers only the members that are marked as within it. On 24 measured vertical ionisation energies of transition metals' compounds (d⁰ and d¹⁰ halides and oxides, metallocenes and two carbonyls), ωB97M-V is off by a mean of 0.22 eV (2.3%), which passes the limit of 5% that was set beforehand, as do its trends."], "members": [{"member": "TiBr", "note": "It's within the check.", "ωB97M-V": 6.95, "PBE0-D3(BJ)": 7.08, "r²SCAN-D4": 7.2, "B2GP-PLYP-D3(BJ)": 6.96, "CCSD(T)": 7.02}, {"member": "TiBr2", "note": "It's within the check.", "ωB97M-V": 8.42, "PBE0-D3(BJ)": 8.28, "r²SCAN-D4": 8.15, "B2GP-PLYP-D3(BJ)": 8.29, "CCSD(T)": 8.35}, {"member": "TiBr3", "note": "It's within the check. ωB97M-V is 0.51 eV from CCSD(T) for this value, so the main value is unsure. CCSD(T) is unsure, since its triples move it by 0.92 eV for this value.", "ωB97M-V": 9.18, "PBE0-D3(BJ)": 8.89, "r²SCAN-D4": 8.53, "B2GP-PLYP-D3(BJ)": 8.45, "CCSD(T)": 8.67}, {"member": "TiBr4", "note": "It's within the check.", "ωB97M-V": 10.66, "PBE0-D3(BJ)": 10.33, "r²SCAN-D4": 10.1, "B2GP-PLYP-D3(BJ)": 10.49, "CCSD(T)": 10.61}], "agreement": {"margin": 0.05, "all methods": {"on_each_member's_sign": {"agree": 4, "disagree": 0}, "on_each_pair's_order": {"agree": 6, "disagree": 0}}, "PBE0-D3(BJ) against ωB97M-V": {"on_each_member's_sign": {"agree": 4, "disagree": 0}, "on_each_pair's_order": {"agree": 6, "disagree": 0}, "mean_difference": -0.157, "mean_absolute_difference_as_percent_of_the_mean_size": 2.5, "mean_absolute_difference_in_changes_between_members_as_percent_of_their_mean_size": 12.9}, "r²SCAN-D4 against ωB97M-V": {"on_each_member's_sign": {"agree": 4, "disagree": 0}, "on_each_pair's_order": {"agree": 6, "disagree": 0}, "mean_difference": -0.308, "mean_absolute_difference_as_percent_of_the_mean_size": 4.9, "mean_absolute_difference_in_changes_between_members_as_percent_of_their_mean_size": 25.1}, "B2GP-PLYP-D3(BJ) against ωB97M-V": {"on_each_member's_sign": {"agree": 4, "disagree": 0}, "on_each_pair's_order": {"agree": 6, "disagree": 0}, "mean_difference": -0.255, "mean_absolute_difference_as_percent_of_the_mean_size": 3.0, "mean_absolute_difference_in_changes_between_members_as_percent_of_their_mean_size": 19.0}, "CCSD(T) against ωB97M-V": {"on_each_member's_sign": {"agree": 4, "disagree": 0}, "on_each_pair's_order": {"agree": 6, "disagree": 0}, "mean_difference": -0.14, "mean_absolute_difference_as_percent_of_the_mean_size": 2.0, "mean_absolute_difference_in_changes_between_members_as_percent_of_their_mean_size": 14.8}}}, {"quantity": "the adiabatic ionisation energy, in eV", "methods_and_checks": ["Single points in PySCF, in a triple-zeta basis with diffuse functions (quadruple zeta for CCSD(T)), on ωB97X-D3(BJ) structures, with a shared spin–orbit shift and, unless the value is vertical, zero-point energy. A member may never have been made. Each ion has the lowest form that any start reached. Other isomers weren't searched for, and may lie lower. The check that follows covers only the members that are marked as within it. On 23 measured adiabatic ionisation energies of transition metals' compounds (small oxides, carbonyls, Cp compounds and three monofluorides), ωB97M-V is off by a mean of 0.22 eV (2.9%), which passes the limit of 5% that was set beforehand, as do its trends."], "members": [{"member": "TiBr", "note": "In r²SCAN-D4, TiBr⁺ slid away from the electronic state that it started in.", "ωB97M-V": 6.9, "PBE0-D3(BJ)": 7.03, "r²SCAN-D4": 7.04, "B2GP-PLYP-D3(BJ)": 6.93, "CCSD(T)": 6.98}, {"member": "TiBr2", "ωB97M-V": 8.11, "PBE0-D3(BJ)": 7.97, "r²SCAN-D4": 7.81, "B2GP-PLYP-D3(BJ)": 7.97, "CCSD(T)": 8.0}, {"member": "TiBr3", "note": "ωB97M-V is 0.44 eV from CCSD(T) for this value, so the main value is unsure. CCSD(T) is unsure, since its triples move it by 0.83 eV for this value.", "ωB97M-V": 8.94, "PBE0-D3(BJ)": 8.69, "r²SCAN-D4": 8.38, "B2GP-PLYP-D3(BJ)": 8.3, "CCSD(T)": 8.5}, {"member": "TiBr4", "ωB97M-V": 10.32, "PBE0-D3(BJ)": 10.17, "r²SCAN-D4": 10.17, "B2GP-PLYP-D3(BJ)": 10.27, "CCSD(T)": 10.38}], "agreement": {"margin": 0.05, "all methods": {"on_each_member's_sign": {"agree": 4, "disagree": 0}, "on_each_pair's_order": {"agree": 6, "disagree": 0}}, "PBE0-D3(BJ) against ωB97M-V": {"on_each_member's_sign": {"agree": 4, "disagree": 0}, "on_each_pair's_order": {"agree": 6, "disagree": 0}, "mean_difference": -0.103, "mean_absolute_difference_as_percent_of_the_mean_size": 2.0, "mean_absolute_difference_in_changes_between_members_as_percent_of_their_mean_size": 10.4}, "r²SCAN-D4 against ωB97M-V": {"on_each_member's_sign": {"agree": 4, "disagree": 0}, "on_each_pair's_order": {"agree": 6, "disagree": 0}, "mean_difference": -0.217, "mean_absolute_difference_as_percent_of_the_mean_size": 3.4, "mean_absolute_difference_in_changes_between_members_as_percent_of_their_mean_size": 20.3}, "B2GP-PLYP-D3(BJ) against ωB97M-V": {"on_each_member's_sign": {"agree": 4, "disagree": 0}, "on_each_pair's_order": {"agree": 6, "disagree": 0}, "mean_difference": -0.2, "mean_absolute_difference_as_percent_of_the_mean_size": 2.5, "mean_absolute_difference_in_changes_between_members_as_percent_of_their_mean_size": 18.9}, "CCSD(T) against ωB97M-V": {"on_each_member's_sign": {"agree": 4, "disagree": 0}, "on_each_pair's_order": {"agree": 6, "disagree": 0}, "mean_difference": -0.102, "mean_absolute_difference_as_percent_of_the_mean_size": 2.0, "mean_absolute_difference_in_changes_between_members_as_percent_of_their_mean_size": 15.6}}}, {"quantity": "the adiabatic electron affinity, in eV", "methods_and_checks": ["Single points in PySCF, in a triple-zeta basis with diffuse functions (quadruple zeta for CCSD(T)), on ωB97X-D3(BJ) structures, with a shared spin–orbit shift and, unless the value is vertical, zero-point energy. A member may never have been made. Each ion has the lowest form that any start reached. Other isomers weren't searched for, and may lie lower. The check that follows covers only the members that are marked as within it. On 36 measured adiabatic electron affinities of transition metals' compounds (mostly oxides and carbonyls, with only two halides), ωB97M-V is off by a mean of 0.20 eV (9.8%), which passes the limit of 12% that was set beforehand, as do its trends."], "members": [{"member": "TiBr", "ωB97M-V": 1.23, "PBE0-D3(BJ)": 1.03, "r²SCAN-D4": 0.93, "B2GP-PLYP-D3(BJ)": 1.2, "CCSD(T)": 1.36}, {"member": "TiBr2", "note": "The methods disagree on the spin of TiBr2⁻: in CCSD(T) the doublet, at the neutral's structure, is 0.09 eV below the relaxed quartet that is given, in electronic energy. The methods disagree on the spin of TiBr2⁻: the doublet is lower in ωB97M-V, by up to 0.08 eV. The relaxed TiBr2⁻ is taken as the quartet in every method.", "ωB97M-V": 1.41, "PBE0-D3(BJ)": 1.49, "r²SCAN-D4": 1.53, "B2GP-PLYP-D3(BJ)": 1.35, "CCSD(T)": 1.31}, {"member": "TiBr3", "ωB97M-V": 2.45, "PBE0-D3(BJ)": 2.25, "r²SCAN-D4": 2.03, "B2GP-PLYP-D3(BJ)": 2.18, "CCSD(T)": 2.19}, {"member": "TiBr4", "note": "ωB97M-V is 0.48 eV from CCSD(T) for this value, so the main value is unsure. CCSD(T) is unsure, since its triples move it by 0.78 eV for this value.", "ωB97M-V": 3.28, "PBE0-D3(BJ)": 2.97, "r²SCAN-D4": 2.58, "B2GP-PLYP-D3(BJ)": 2.61, "CCSD(T)": 2.8}], "agreement": {"margin": 0.05, "all methods": {"on_each_member's_sign": {"agree": 4, "disagree": 0}, "on_each_pair's_order": {"agree": 5, "disagree": 0, "too_close_to_tell": 1}}, "PBE0-D3(BJ) against ωB97M-V": {"on_each_member's_sign": {"agree": 4, "disagree": 0}, "on_each_pair's_order": {"agree": 6, "disagree": 0}, "mean_difference": -0.157, "mean_absolute_difference_as_percent_of_the_mean_size": 9.4, "mean_absolute_difference_in_changes_between_members_as_percent_of_their_mean_size": 16.3}, "r²SCAN-D4 against ωB97M-V": {"on_each_member's_sign": {"agree": 4, "disagree": 0}, "on_each_pair's_order": {"agree": 6, "disagree": 0}, "mean_difference": -0.325, "mean_absolute_difference_as_percent_of_the_mean_size": 18.4, "mean_absolute_difference_in_changes_between_members_as_percent_of_their_mean_size": 35.9}, "B2GP-PLYP-D3(BJ) against ωB97M-V": {"on_each_member's_sign": {"agree": 4, "disagree": 0}, "on_each_pair's_order": {"agree": 6, "disagree": 0}, "mean_difference": -0.257, "mean_absolute_difference_as_percent_of_the_mean_size": 12.3, "mean_absolute_difference_in_changes_between_members_as_percent_of_their_mean_size": 29.6}, "CCSD(T) against ωB97M-V": {"on_each_member's_sign": {"agree": 4, "disagree": 0}, "on_each_pair's_order": {"agree": 5, "disagree": 0, "too_close_to_tell": 1}, "mean_difference": -0.177, "mean_absolute_difference_as_percent_of_the_mean_size": 11.6, "mean_absolute_difference_in_changes_between_members_as_percent_of_their_mean_size": 27.7}}}, {"quantity": "the peak of the total cross section for ionisation by electrons, in Å²", "methods_and_checks": ["The binary-encounter-Bethe (BEB) model, on PySCF's Hartree–Fock orbitals with its threshold moved to DFT's ionisation energy, or on G₀W₀'s levels from ωB97X-D3(BJ). Both have core potentials beyond Ne. On 1 measured peak cross section of a transition metal's compound, BEB on Hartree–Fock's levels is off by 0.30 Å² (2.0%), but that is too few to judge."], "members": [{"member": "TiBr", "BEB on Hartree–Fock's levels": 8.68, "BEB on G₀W₀'s levels": 9.74}, {"member": "TiBr2", "BEB on Hartree–Fock's levels": 11.6, "BEB on G₀W₀'s levels": 12.7}, {"member": "TiBr3", "BEB on Hartree–Fock's levels": 14.6, "BEB on G₀W₀'s levels": 16.1}, {"member": "TiBr4", "BEB on Hartree–Fock's levels": 18.1, "BEB on G₀W₀'s levels": 20.1}], "agreement": {"BEB on G₀W₀'s levels against BEB on Hartree–Fock's levels": {"on_each_member's_sign": {"agree": 4, "disagree": 0}, "on_each_pair's_order": {"agree": 6, "disagree": 0}, "mean_difference": 1.42, "mean_absolute_difference_as_percent_of_the_mean_size": 10.7, "mean_absolute_difference_in_changes_between_members_as_percent_of_their_mean_size": 10.3}}}, {"quantity": "the mean static electronic polarisability, in Å³", "methods_and_checks": ["ωB97M-V without its VV10 term, in PySCF, with all electrons in x2c-TZVPPall and diffuse functions. The polarisability is the electronic part alone, from the dipole in small static fields. The check that follows covers only the members that are marked as within it. On 16 measured polarisabilities (of hydrides, halides, three metallocenes and OsO4), ωB97M-V is off by a mean of 0.31 Å³ (3.6%), which passes the limit of 6% that was set beforehand, as do its trends."], "members": [{"member": "TiBr", "ωB97M-V": 16.6}, {"member": "TiBr2", "ωB97M-V": 12.0}, {"member": "TiBr3", "ωB97M-V": 15.0}, {"member": "TiBr4", "ωB97M-V": 18.6}]}]}